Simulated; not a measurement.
{"material": "amorphous SiO₂/largely crystalline HfO₂ with an oxide layer of Ac, at 10.9×10¹⁴ cations/cm²", "family": "thinner and thicker dipole layers between amorphous silica and largely crystalline hafnia", "design": {"dopant": "Ac", "codopant": null, "share": 50, "cations": 12}, "added_cations_1e14_per_cm2": {"Ac": 10.88}, "method": "Learned potentials made this structure. NEP89 quenched the two films, and PET-MAD relaxed them, and then, with every mass set to 25 u, melted the middle of the stack at 5000 K, held it at 3200 K for 4.5 ps, cooled it to 1400 K in 9 ps and then to 100 K, and relaxed it. r²SCAN at 500 eV (PAW, Γ point, dipole correction) then relaxed it for up to 12 steps, towards 0.12 eV/Å. Atoms tagged 0 stayed where the potentials put them, and those tagged 2 moved as one body. The undoped stacks' and crystalline oxides' values were calculated beforehand in the DFT code, with the same PAW files. A threshold shift is the vacuum step of a blank, which is the same stack with a layer of HfO₂, less this stack's. The blank's layer has as many cations as this one. What HSE06 adds to the blank is taken from a blank with eight. No cell was tested for whether bonds still join the silica to the hafnia.", "check_against_measurements": "At this dose the method failed its check. With La, Al and Y, mean shifts from the blank were 0.37 V off, where predicting no shift gives 0.29, though the three came out in the measured order. From the stack with no layer, which wasn't the check's zero, they were 0.20 V off. The measured values were interpolated or scaled from other doses, and the other elements and quantities are unchecked at this one. No measured shift was compared for Ac.", "limits": "There is no silicon channel, gate metal or fixed charge, and the layer was put at the interface by hand. The potentials have no explicit long-range electrostatics. PET-MAD's energies favour large dipoles more than r²SCAN's do, so it probably exaggerates differences between layers. The slab's free faces can set its gap. The melt's height is fixed by an assumed volume for each oxide, which the added thickness mostly repeats.", "note": "This is one small glass. Its step scatters from glass to glass by 0.6 to 1.2 V, depending on the layer, so only the mean of many is a prediction. A state's shares are as the DFT code divides it among the atoms, and another division would give other shares.", "zero_of_the_shifts": "The blank only adds HfO₂ to HfO₂, which should shift nothing, yet its vacuum step lies 0.41 ± 0.05 V from that of the stack with no layer, for an unknown cause. So the zero of these shifts is unsure by about that much, and those from the blank were mostly more negative than the measured ones.", "threshold_shift_of_all_cells_V": {"mean": -0.761, "standard_error": 0.081, "cells": 127, "mean_from_the_stack_with_no_layer": -0.349}, "r2SCAN": {"vacuum_step_hafnia_less_silica_eV": -1.726, "slab_gap_eV": 3.369, "highest_filled_state_shares": {"Si": 0.0, "O": 0.91, "Hf": 0.01, "Ac": 0.07}, "lowest_empty_state_shares": {"Si": 0.0, "O": 0.43, "Hf": 0.57, "Ac": 0.0}, "threshold_shift_V": 0.039, "largest_force_left_eV_per_angstrom": 0.11, "dopants": {"Ac": {"effective_coordination_number": 6.01, "oxygen_bond_angstrom": 2.559, "share_of_its_oxygens_on_Si": 0.4, "share_of_its_oxygens_on_Hf": 0.6}}, "Si_O_Si_bridges": 40, "oxygens_on_one_Si": 16, "O_O_bonds": 0}, "structure_from_the_learned_potentials": {"cell_angstrom": [10.5, 10.5, 32.0], "elements": "Si O Si O O O O O O Si O O O O Si Si O Si O Si O O O O Si O Si Si O O Si O O Si Si Si O O O Si O Si O O O Si Si Si Si O O O O O O O O O O O Si Si O O Si O O Si O O O O Hf O O O O O O O O O O O Hf Hf Hf O Hf O O O O O Hf Hf O O Hf O Hf O O O Hf O O O O Hf Hf O O Hf O O O O Hf Hf O O Hf Hf O O Hf O O Hf O O O Hf Hf O O O Hf O Hf O Hf O O O O O Ac O O O O O Ac O O Ac Ac Ac Ac O O O O Ac Ac Ac Ac O O O Ac Ac", "tags": "111010101100101011100001100001100000100110101101111001101110001000011100111121222112111212221112212122221211222122212111211211122111122112212222111111111111111111111111111111", "positions_angstrom": [[2.931, 5.847, 12.868], [0.004, 0.831, 10.487], [9.646, 9.998, 14.009], [9.895, 1.526, 6.383], [0.023, 0.748, 14.574], [2.95, 8.216, 5.661], [5.322, 5.94, 15.697], [3.954, 6.67, 9.086], [8.108, 4.286, 12.178], [4.22, 1.615, 14.206], [7.539, 0.433, 5.614], [5.524, 9.154, 5.586], [8.191, 2.467, 21.858], [8.316, 4.594, 8.026], [9.796, 9.852, 10.776], [4.426, 3.384, 8.909], [3.819, 1.876, 12.653], [6.938, 5.352, 8.621], [2.058, 2.284, 10.715], [0.412, 2.685, 6.926], [1.203, 8.597, 7.572], [1.874, 0.763, 8.55], [1.94, 2.366, 6.509], [6.292, 6.751, 8.028], [5.352, 7.586, 15.983], [10.326, 4.081, 6.361], [7.068, 9.426, 6.056], [8.041, 10.284, 8.656], [0.317, 2.795, 8.555], [5.654, 8.402, 10.12], [3.319, 2.904, 11.528], [9.375, 7.399, 7.606], [2.1, 6.208, 7.155], [9.219, 7.242, 5.989], [4.06, 9.236, 6.315], [2.875, 1.327, 7.36], [3.07, 0.739, 14.863], [3.12, 4.274, 8.58], [8.546, 5.795, 5.664], [8.162, 5.758, 11.494], [6.287, 7.533, 17.393], [1.636, 7.568, 6.382], [10.472, 8.554, 10.029], [5.764, 4.244, 8.555], [7.31, 5.725, 10.145], [7.114, 0.99, 14.72], [8.265, 1.59, 6.491], [5.131, 7.753, 8.761], [0.635, 5.693, 11.011], [4.544, 3.041, 10.482], [8.184, 10.074, 10.309], [0.289, 7.352, 5.456], [3.415, 0.221, 6.316], [9.654, 6.364, 11.266], [4.357, 6.569, 12.733], [9.588, 9.929, 8.32], [7.421, 6.683, 12.612], [7.663, 2.491, 14.429], [10.318, 3.994, 14.342], [7.849, 1.303, 8.07], [10.303, 8.498, 8.37], [2.657, 5.803, 8.63], [1.347, 5.972, 9.586], [7.112, 9.356, 7.688], [8.732, 4.411, 6.482], [4.313, 8.902, 7.866], [8.168, 8.371, 5.454], [1.049, 1.716, 9.56], [9.753, 8.739, 14.999], [5.623, 0.748, 14.072], [4.19, 2.051, 8.006], [7.878, 3.098, 5.99], [6.743, 5.419, 17.346], [10.08, 3.658, 18.807], [0.696, 2.643, 22.113], [7.503, 7.56, 22.317], [0.738, 4.249, 26.544], [2.141, 4.519, 20.742], [4.24, 4.25, 26.545], [0.739, 9.499, 26.545], [9.491, 1.84, 24.535], [4.275, 9.092, 22.708], [2.255, 8.102, 20.571], [7.74, 9.498, 26.544], [5.467, 7.536, 22.506], [8.173, 3.561, 19.746], [6.312, 3.145, 22.66], [4.241, 9.498, 26.545], [2.373, 9.232, 22.11], [5.99, 9.816, 24.725], [5.988, 1.842, 24.536], [9.491, 9.815, 24.724], [0.599, 9.626, 22.889], [7.46, 3.456, 17.791], [1.737, 0.727, 16.382], [2.489, 8.348, 26.116], [4.236, 7.058, 26.482], [9.107, 7.371, 18.544], [9.491, 3.098, 26.118], [7.96, 5.21, 15.73], [4.24, 5.683, 25.015], [7.742, 4.249, 26.546], [7.742, 7.057, 26.485], [4.241, 1.808, 26.492], [7.871, 7.327, 20.215], [2.489, 4.567, 24.726], [4.413, 5.858, 22.802], [2.691, 0.428, 21.101], [9.491, 4.562, 24.722], [5.99, 3.098, 26.118], [9.491, 8.347, 26.116], [8.495, 1.5, 19.491], [0.74, 7.056, 26.489], [4.241, 0.436, 25.019], [2.484, 7.094, 24.531], [8.177, 10.212, 22.582], [0.741, 1.808, 26.491], [0.537, 5.586, 16.68], [9.522, 3.87, 22.622], [4.347, 1.51, 20.891], [2.492, 1.846, 24.537], [1.636, 2.6, 16.888], [9.304, 8.594, 22.794], [2.49, 3.1, 26.12], [4.145, 3.094, 22.323], [9.318, 4.822, 20.929], [2.178, 3.843, 22.559], [5.991, 4.566, 24.727], [5.991, 7.091, 24.533], [7.419, 0.522, 20.863], [7.652, 4.666, 23.052], [5.577, 7.36, 20.501], [6.16, 3.32, 20.609], [7.741, 0.433, 25.018], [0.739, 5.685, 25.015], [7.65, 9.28, 19.809], [3.604, 2.597, 19.414], [7.74, 1.807, 26.487], [0.741, 0.435, 25.018], [0.691, 5.174, 22.996], [7.742, 5.682, 25.016], [9.493, 7.091, 24.533], [5.99, 8.348, 26.115], [2.491, 9.819, 24.728], [9.746, 7.695, 21.113], [2.37, 5.834, 14.38], [7.241, 5.533, 19.342], [2.955, 6.311, 18.568], [9.781, 2.637, 12.629], [6.059, 8.35, 14.791], [3.084, 0.245, 17.724], [8.057, 10.454, 13.869], [3.887, 8.038, 16.442], [5.925, 1.152, 22.135], [3.954, 8.589, 18.744], [0.402, 4.166, 11.354], [3.097, 4.314, 12.274], [6.354, 4.64, 13.914], [10.385, 6.321, 14.587], [5.845, 8.475, 12.437], [4.431, 5.066, 20.118], [0.167, 0.272, 17.607], [9.918, 9.665, 12.391], [1.601, 6.466, 12.108], [4.585, 2.942, 15.079], [5.28, 1.976, 17.603], [2.897, 4.989, 16.525], [8.663, 9.427, 17.492], [9.554, 3.267, 16.445], [5.043, 4.413, 17.78], [7.136, 0.685, 16.308], [5.579, 0.53, 19.624], [1.072, 1.959, 19.528], [0.608, 6.172, 19.492]]}, "structure_after_r2SCAN": {"cell_angstrom": [10.5, 10.5, 32.0], "elements": "Si O Si O O O O O O Si O O O O Si Si O Si O Si O O O O Si O Si Si O O Si O O Si Si Si O O O Si O Si O O O Si Si Si Si O O O O O O O O O O O Si Si O O Si O O Si O O O O Hf O O O O O O O O O O O Hf Hf Hf O Hf O O O O O Hf Hf O O Hf O Hf O O O Hf O O O O Hf Hf O O Hf O O O O Hf Hf O O Hf Hf O O Hf O O Hf O O O Hf Hf O O O Hf O Hf O Hf O O O O O Ac O O O O O Ac O O Ac Ac Ac Ac O O O O Ac Ac Ac Ac O O O Ac Ac", "tags": "111010101100101011100001100001100000100110101101111001101110001000011100111121222112111212221112212122221211222122212111211211122111122112212222111111111111111111111111111111", "positions_angstrom": [[2.803, 5.731, 12.912], [0.005, 0.77, 10.455], [9.47, 9.781, 13.94], [9.895, 1.526, 6.383], [-0.206, 0.566, 14.5], [2.95, 8.216, 5.661], [5.009, 5.612, 15.641], [3.954, 6.67, 9.086], [8.0, 4.201, 12.076], [4.057, 1.317, 14.086], [7.539, 0.433, 5.614], [5.524, 9.154, 5.586], [7.718, 1.852, 21.911], [8.316, 4.594, 8.026], [9.773, 9.802, 10.748], [4.426, 3.384, 8.909], [3.608, 1.626, 12.558], [6.93, 5.366, 8.623], [2.031, 2.285, 10.655], [0.412, 2.685, 6.926], [1.203, 8.597, 7.572], [1.874, 0.763, 8.55], [1.94, 2.366, 6.509], [6.275, 6.754, 8.009], [5.108, 7.246, 15.991], [10.326, 4.081, 6.361], [7.068, 9.426, 6.056], [8.041, 10.284, 8.656], [0.317, 2.795, 8.555], [5.642, 8.397, 10.143], [3.266, 2.816, 11.531], [9.375, 7.399, 7.606], [2.1, 6.208, 7.155], [9.219, 7.242, 5.989], [4.06, 9.236, 6.315], [2.875, 1.327, 7.36], [2.962, 0.486, 14.897], [3.12, 4.274, 8.58], [8.546, 5.795, 5.664], [8.13, 5.706, 11.495], [5.902, 7.079, 17.474], [1.636, 7.568, 6.382], [10.453, 8.51, 10.009], [5.764, 4.244, 8.555], [7.29, 5.771, 10.128], [6.906, 0.724, 14.526], [8.265, 1.59, 6.491], [5.131, 7.756, 8.786], [0.599, 5.594, 10.954], [4.509, 3.027, 10.497], [8.169, 10.075, 10.291], [0.289, 7.352, 5.456], [3.415, 0.221, 6.316], [9.633, 6.287, 11.253], [4.259, 6.419, 12.855], [9.588, 9.929, 8.32], [7.42, 6.595, 12.651], [7.454, 2.192, 14.129], [10.168, 3.706, 14.291], [7.849, 1.303, 8.07], [10.303, 8.498, 8.37], [2.657, 5.803, 8.63], [1.288, 5.914, 9.508], [7.112, 9.356, 7.688], [8.732, 4.411, 6.482], [4.313, 8.902, 7.866], [8.168, 8.371, 5.454], [1.025, 1.701, 9.55], [9.617, 8.538, 14.932], [5.426, 0.389, 13.858], [4.19, 2.051, 8.006], [7.878, 3.098, 5.99], [6.351, 4.947, 17.24], [9.643, 3.151, 18.696], [0.246, 2.101, 21.978], [7.032, 7.0, 22.255], [0.272, 3.548, 26.468], [1.689, 4.021, 20.609], [3.774, 3.549, 26.468], [0.273, 8.798, 26.468], [9.025, 1.139, 24.459], [3.778, 8.488, 22.714], [1.79, 7.559, 20.511], [7.273, 8.796, 26.468], [5.002, 6.95, 22.438], [7.754, 3.036, 19.56], [5.848, 2.571, 22.564], [3.775, 8.797, 26.468], [1.912, 8.707, 22.007], [5.524, 9.114, 24.648], [5.522, 1.141, 24.459], [9.025, 9.114, 24.648], [0.138, 9.048, 22.833], [7.066, 2.993, 17.651], [1.348, 0.346, 16.192], [2.023, 7.647, 26.039], [3.77, 6.357, 26.406], [8.632, 6.936, 18.429], [9.024, 2.397, 26.041], [7.647, 4.832, 15.661], [3.774, 4.982, 24.938], [7.276, 3.548, 26.469], [7.276, 6.355, 26.409], [3.775, 1.107, 26.415], [7.416, 6.835, 20.071], [2.023, 3.866, 24.65], [3.971, 5.244, 22.736], [2.293, -0.137, 20.969], [9.025, 3.861, 24.646], [5.524, 2.397, 26.042], [9.025, 7.646, 26.04], [8.058, 0.975, 19.451], [0.274, 6.355, 26.412], [3.775, -0.265, 24.943], [2.018, 6.393, 24.455], [7.698, 9.62, 22.555], [0.275, 1.106, 26.414], [0.181, 5.197, 16.734], [9.056, 3.295, 22.487], [3.918, 0.989, 20.739], [2.026, 1.144, 24.46], [1.344, 2.192, 16.756], [8.82, 7.978, 22.698], [2.024, 2.399, 26.043], [3.672, 2.524, 22.217], [8.83, 4.263, 20.837], [1.719, 3.318, 22.385], [5.525, 3.864, 24.65], [5.525, 6.39, 24.456], [6.972, -0.004, 20.81], [7.188, 4.121, 22.983], [5.104, 6.85, 20.457], [5.758, 2.778, 20.543], [7.275, -0.268, 24.941], [0.273, 4.984, 24.939], [7.202, 8.794, 19.755], [3.191, 2.103, 19.295], [7.274, 1.105, 26.41], [0.275, -0.266, 24.942], [0.223, 4.59, 22.932], [7.276, 4.981, 24.939], [9.027, 6.39, 24.457], [5.524, 7.647, 26.038], [2.025, 9.118, 24.651], [9.274, 7.16, 21.004], [2.065, 5.722, 14.341], [6.787, 5.021, 19.251], [2.598, 5.856, 18.428], [9.618, 2.477, 12.504], [6.054, 8.029, 14.966], [2.495, -0.216, 17.694], [7.859, 10.132, 13.734], [3.662, 7.837, 16.32], [5.434, 0.575, 22.032], [3.529, 8.161, 18.675], [0.346, 4.066, 11.275], [3.106, 4.156, 12.41], [6.096, 4.452, 13.743], [9.98, 6.031, 14.659], [5.755, 8.368, 12.56], [4.014, 4.551, 19.976], [-0.32, 0.03, 17.38], [9.876, 9.574, 12.339], [1.646, 6.358, 11.954], [4.507, 2.633, 14.916], [4.79, 1.494, 17.399], [2.543, 4.56, 16.362], [8.171, 9.075, 17.394], [9.211, 2.794, 16.294], [4.648, 3.916, 17.639], [6.898, 0.472, 16.12], [5.164, 0.034, 19.471], [0.692, 1.402, 19.307], [0.18, 5.66, 19.291]]}, "run_times": ["melt and quench of 2 cells with the learned potential PET-MAD, 64 runs (174 atoms): 2,699 to 5,147 s each on 4 vCPUs (AMD EPYC, Intel Xeon).", "r²SCAN relaxation, 128 runs (174 atoms): 419 to 4,135 s each on 16 vCPUs (AMD EPYC, Intel Xeon).", "a step, with no result as it stopped with an error, 8 runs: 7 to 9 s each on 16 vCPUs (AMD EPYC, Intel Xeon)."]}